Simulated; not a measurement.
{"formula": "BaAgBe2Cl8", "space_group": "R-3", "property": "relaxed structure and formation energy", "method": {"name": "r²SCAN", "program": "dft", "known_error": "On oxides and halides in our tests, it missed measured formation enthalpies by 0.07 eV per atom and volumes by 1% on average. Its competing phases and elements may have used any of our builds. Put on one zero, their energies agreed within 0.13 meV per atom in nine of ten, but about one magnetic run in fifty ended in another state."}, "notes": ["A learned potential took the relaxation's first steps, and DFT finished it. No distortion of lower symmetry was looked for, except any that an order of spins or orbitals brings, so the crystal may be unstable against one.", "The hull is built from a list of measured and predicted phases of these elements, in the same method. Most of those were relaxed by a learned potential and then loosely by DFT, which in a few left the potential's cell as it was.", "In our tests the cohesive energies of 22 transition metals missed by 0.4 eV per atom on average, and a compound carries its elements' errors in proportion.", "The states at the Fermi level are averaged over about 0.1 eV.", "A label such as Cl1 counts that element's sites, in the structure's order.", "The formation energy is relative to fcc Ag, bcc Ba, hcp Be and Cl₂ molecules.", "Our list of phases has no other structure of this formula, so none was compared.", "Without a U, r²SCAN can turn an insulating oxide or halide with moments into a metal.", "r²SCAN can give a metal moments that are too large, or that the real one lacks, and can choose the wrong order."], "caution": "Some of these results are doubtful; see the notes after them.", "values": {"formation_energy_eV_per_atom": -1.65, "energy_above_hull_meV_per_atom": 53, "cohesive_energy_eV_per_atom": 3.56, "band_gap_eV": 0.0, "states_at_fermi_level_per_eV_per_atom": 0.44, "unenhanced_sommerfeld_coefficient_mJ_per_K2_per_mol_of_atoms": 1.05, "density_g_per_cm3": 3.35, "volume_Å3_per_atom": 22.56, "magnetic_order": "ferromagnetic", "kind_of_order_is_decided_in_this_method": false, "net_moment_μB_per_formula_unit": 1.0, "dimensions_of_bonding": 3, "is_polar": false, "nearest_neighbours_Å": {"Be–Cl": 2.02, "Ag–Cl": 2.62, "Ba–Cl": 3.41}, "neighbours": {"Ag": "6 Cl at 2.62 Å [AgCl₆ octahedron]", "Ba": "12 Cl (6 at 3.41 and 6 at 3.47 Å) [BaCl₁₂ cuboctahedron]", "Be": "4 Cl at 2.02 Å [BeCl₄ tetrahedron]", "Cl1": "1 Be at 2.02 Å and 3 Ba at 3.47 Å", "Cl2": "1 Be at 2.02 Å, 1 Ag at 2.62 Å and 1 Ba at 3.41 Å"}, "lowest_mixture_of_other_formulas": [{"formula": "BaBeCl4", "space_group": "P2_1/c", "share_of_atoms": 0.5, "formation_energy_eV_per_atom": -2.314, "structure_is_by_analogy": true}, {"formula": "BeCl2", "space_group": "I4_1/acd", "share_of_atoms": 0.25, "formation_energy_eV_per_atom": -1.651, "structure_is_from": "the Materials Project"}, {"formula": "Ag3Cl5", "space_group": "C2/m", "share_of_atoms": 0.222, "formation_energy_eV_per_atom": -0.584, "structure_is_by_analogy": true}, {"formula": "Cl2", "space_group": "Cmce", "share_of_atoms": 0.028, "formation_energy_eV_per_atom": -0.108, "structure_is_from": "the Materials Project"}], "energy_above_that_mixture_meV_per_atom": 53}, "structure": {"cell": {"a": 5.996, "c": 26.089}, "sites": [["Ag", "3a", 0, 0, 0], ["Ba", "3b", 0, 0, 0.5], ["Be", "6c", 0, 0, 0.2507], ["Cl", "6c", 0, 0, 0.1731], ["Cl", "18f", 0.0038, 0.3536, 0.9402]], "relaxed_in": "r²SCAN", "before_relaxation": {"source": "a calculated one from the Alexandria database", "space_group": "R-3", "cell": {"a": 6.059, "c": 26.565}, "sites": [["Ag", "3a", 0, 0, 0], ["Ba", "3b", 0, 0, 0.5], ["Be", "6c", 0, 0, 0.2507], ["Cl", "6c", 0, 0, 0.1743], ["Cl", "18f", 0.0065, 0.3556, 0.9398]]}}, "notes_on_the_results": {"notes": ["Through its 6 Cl, Ag shares corners with 6 Ba and 6 Be. Through its 12 Cl, Ba shares edges with 6 Ba and 6 Be, and corners with 6 Ag. Through its 4 Cl, Be shares edges with 3 Ba, and corners with 3 Ag.", "The magnetic order is undecided, since the lowest states are too close to rank with confidence.", "The Ag ions lie on a symmetry axis and, by a rough count from the net moment, may have their d level partly filled. Uniform strains that split it led to no clearly lower state, but no run started from a Jahn–Teller distortion that alternates from ion to ion. So r²SCAN could have missed a gap that needs such a distortion, or an order of the orbitals or charges.", "Its Fermi level lies about 0.2 eV below a gap of about 4.8 eV, with 1 hole between them for every 12 atoms."]}, "run_times": {"relaxation_and_ground_state": ["The learned potential PET-MAD, first guess at the structure, which DFT may not use (12 atoms): 15 s on 4 vCPUs (AMD EPYC).", "r²SCAN single point, 6 runs (12 atoms): from 9 s (98 k-points, spin-polarised, light settings) to 20 s (81 k-points, spin-polarised, light settings) on 4 vCPUs, summing to 80 s.", "r²SCAN single point, 10 runs (spin-polarised): from 6 s (12 atoms, 49 k-points, light settings) to 65 s (48 atoms, 64 k-points, light settings) on 16 vCPUs (Intel Xeon), summing to 3.4 min.", "r²SCAN relaxation (12 atoms, 196 k-points, spin-polarised, 5 steps): 12 s on 16 vCPUs (Intel Xeon).", "r²SCAN single point with band energies, 2 runs (12 atoms, 338 k-points, spin-polarised): 9 s (bands at 14 k-points) and 44 s (bands at 148 k-points) on 16 vCPUs.", "Together these used 78 vCPU-minutes."]}}